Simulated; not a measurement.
{"formula": "TaNbSe3", "space_group": "P2_1/m", "property": "random alloy", "of": {"alloy": "(Ta1-xNbx)2Se3", "x": 0.5}, "method": {"name": "r²SCAN on a special quasirandom cell of 60 atoms, at 0 K and without the entropy of mixing", "program": "The DFT code, and icet 4.0 for the arrangement", "known_error": "We have no test on such alloys, and in our tests on eight alloys of two metals, the mixing energy missed the measured or fitted one by 17 meV per atom on average, and by 48 in Cu–Au."}, "notes": ["Neither end member was found to have moments, and the cell was calculated without spin.", "Ta is spread evenly over 2 kinds of site, though real atoms may prefer one.", "The formation energy is relative to bcc Ta, bcc Nb and trigonal Se."], "structure": {"cell": {"a": 6.566, "b": 3.474, "c": 9.324, "beta": 104.11}, "sites": [[{"Ta": 0.5, "Nb": 0.5}, "2e", 0.1151, 0.25, 0.1361], [{"Ta": 0.5, "Nb": 0.5}, "2e", 0.3223, 0.25, 0.5028], ["Se", "2e", 0.5245, 0.25, 0.2979], ["Se", "2e", 0.7328, 0.25, 0.0118], ["Se", "2e", 0.9677, 0.25, 0.6565]], "relaxed_in": "r²SCAN", "starting_structure": "one between the relaxed Ta2Se3 and Nb2Se3, both begun in the structure of Ta2Se3, which is a calculated one from the Materials Project"}, "values": {"mixing_energy_meV_per_atom": -9.4, "interaction_parameter_eV_per_shared_site": -0.094, "formation_energy_eV_per_atom": -0.936, "density_g_per_cm3": 8.22, "volume_Å3_per_atom": 20.63, "volume_above_vegards_law_percent": 0.6}, "ground_state": {"method": "r²SCAN", "program": "dft", "energy_above_hull_meV_per_atom": 24}, "notes_on_the_results": {"notes": ["By a learned potential, Ta2Se3 would distort in this structure and gain 9 meV per atom. Its energy and volume leave that out, while the alloy's cell was free to distort, so the mixing energy may be too low, and the departure from Vegard's law may be the distortion's.", "By a learned potential, Nb2Se3 would distort in this structure and gain 7 meV per atom. Its energy and volume leave that out, while the alloy's cell was free to distort, so the mixing energy may be too low, and the departure from Vegard's law may be the distortion's.", "Among measured and predicted phases the hull is of Ta7Se12 (C2/m), Nb3Se4 (P6_3/m) and Ta3Se4 (P6_3/m), and lies 33 meV per atom below the end members in this structure, from which the mixing energy is taken.", "The mixing energy takes the end members on the cell's own k-points, and would be −9.5 meV per atom with them on their usual meshes. In our tests on small cells of metals, the k-points left errors of up to 4 meV per atom in the mixing energy.", "The structure is the supercell's average, in Ta2Se3's symmetry, and the atoms lie up to 0.26 Å from its sites. A learned potential took the relaxation's first steps, and DFT finished it."]}, "run_times": {"this_property": ["r²SCAN single point, 4 runs (10 atoms): from 12 s (150 k-points, light settings) to 16 s (48 k-points, spin-polarised) on 4 vCPUs (AMD EPYC), summing to 55 s.", "r²SCAN single point, 9 runs: from 7 s (10 atoms, 150 k-points, spin-polarised, light settings) to 16 s (20 atoms, 90 k-points, spin-polarised, light settings) on 16 vCPUs (AMD EPYC), summing to 99 s.", "r²SCAN relaxation (10 atoms, 180 k-points, 6 steps): 14 s on 16 vCPUs (AMD EPYC).", "r²SCAN single point with band energies (10 atoms, 210 k-points, bands at 324 k-points): 17 s on 16 vCPUs (AMD EPYC).", "r²SCAN single point with density of states (10 atoms, 108 k-points, 864-point k-mesh for the density of states): 8 s on 16 vCPUs (AMD EPYC).", "r²SCAN+SOC single point with density of states (10 atoms, 108 k-points, 864-point k-mesh for the density of states): 45 s on 16 vCPUs (AMD EPYC).", "The learned potential PET-MAD, first guess at the structure, which DFT may not use (10 atoms): 11 s on 4 vCPUs (AMD EPYC).", "r²SCAN single point, 5 runs (10 atoms): from 10 s (150 k-points, light settings) to 15 s (180 k-points, light settings) on 4 vCPUs (AMD EPYC), summing to 62 s.", "r²SCAN single point, 12 runs: from 6 s (10 atoms, 150 k-points, spin-polarised, light settings) to 3.5 min (60 atoms, 80 k-points) on 16 vCPUs, summing to 6.4 min.", "r²SCAN relaxation, 2 runs: 15 s (10 atoms, 180 k-points, 7 steps) and 7.2 min (60 atoms, 36 k-points, 6 steps) on 16 vCPUs.", "r²SCAN single point with band energies (10 atoms, 210 k-points, bands at 306 k-points): 16 s on 16 vCPUs (AMD EPYC).", "The learned potential PET-MAD, relaxations of the shaken end members, with the choice of their supercell, 2 runs: 93 s (60 atoms) and 95 s (100 atoms) on 4 vCPUs (AMD EPYC).", "HSE06 single point with band energies, 2 runs (10 atoms, 80 k-points, bands at 11 k-points): 35 to 37 s each on 16 vCPUs (AMD EPYC).", "icet and the learned potential PET-MAD, search for a special quasirandom structure, and its relaxation to start DFT from (60 atoms): 63 s on 4 vCPUs (AMD EPYC).", "r²SCAN relaxation, unconverged (60 atoms, 36 k-points, 6 steps): 5.8 min on 16 vCPUs (AMD EPYC).", "Together these used 6.9 vCPU-hours.", "Of these, the runs added for a random alloy's supercell (methods run: r²SCAN, a learned potential, HSE06) used 6.6 vCPU-hours.", "A calculation may also rest on runs that weren't added for it.", "Its runs, timed or not, include those on its pure end members."]}}